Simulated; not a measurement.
{"formula": "Be", "space_group": "P6_3/mmc", "property": "the optical frequencies, with the atoms that move in each", "method": {"name": "lattice dynamics at Γ, starting from the crystal as relaxed in r²SCAN+D3", "program": "our DFT code", "run_in": "r²SCAN+D3", "as_run": ["Our DFT code calculated the vibrations at Γ by perturbation theory in r²SCAN+D3, for the relaxed crystal."], "in_general": "The harmonic frequencies at the zone centre of the primitive cell are calculated in the ground state's own method and magnetic order, for a metal or an insulator. They leave out the longitudinal shift, anharmonicity and the rest of the zone, so they can't show that a crystal is stable. Against 15 or more crystals' measurements, r²SCAN's and HSE06's highest frequency was typically 2 or 3% off, more if soft. Our DFT code gives the force constants, or VASP the forces on displaced atoms, from which our own scripts take them. The scripts impose the crystal's symmetry and the acoustic sum rule, and find the modes."}, "notes": ["Our DFT code calculated the vibrations at Γ by perturbation theory in r²SCAN+D3, for the relaxed crystal."], "values": {"lowest_optical_vibration_at_Γ_in_cm⁻¹": 486, "highest_vibration_at_Γ_without_the_longitudinal_shift_in_cm⁻¹": 736}, "structure": {"cell": {"a": 2.239, "c": 3.541}, "sites": [["Be", "2c", "1/3", "2/3", 0.25]], "relaxed_in": "r²SCAN+D3", "starting_structure": "a measured one from the Crystallography Open Database"}, "notes_on_the_results": {"notes": ["Optical vibrations at Γ in cm⁻¹: 486 (×2), 736.", "The root mean square of all the frequencies at Γ, with the three acoustic ones as zero, is 411 cm⁻¹."]}, "run_times": {"this_calculation": ["Our DFT code, r²SCAN+D3 DFPT Γ-point phonons with their ground state (2 atoms, 15,979 k-points): 17 s on 16 vCPUs (AMD EPYC)."]}}